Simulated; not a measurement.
{"material": "amorphous SiO₂/largely crystalline HfO₂ with an oxide layer of 75% Nd and 25% In", "family": "dipole layers between amorphous silica and largely crystalline hafnia", "design": {"dopant": "In", "codopant": "Nd", "share": 75}, "added_cations_1e14_per_cm2": {"In": 1.81, "Nd": 5.44}, "method": "Learned potentials made this structure. NEP89 quenched the two films, and PET-MAD relaxed them, and then, with every mass set to 25 u, melted the middle of the stack at 5000 K, held it at 3200 K for 4.5 ps, cooled it to 1400 K in 9 ps and then to 100 K, and relaxed it. r²SCAN in our DFT code at 500 eV (PAW, Γ point, dipole correction) then relaxed it for up to 12 steps, towards 0.12 eV/Å. Atoms tagged 0 stayed where the potentials put them, and those tagged 2 moved as one body. The undoped stacks' and crystalline oxides' values were calculated beforehand in our DFT code, with the same PAW files. A threshold shift is the vacuum step of a blank, which is the same stack with a layer of HfO₂, less this stack's. The learned potential is poor for open 4f shells, so it melted La in place of Nd, and only the DFT relaxation tells the two apart. There Nd is trivalent, with its 4f electrons held in the core, so their levels are left out of the gap.", "check_against_measurements": "This method missed its check: for six elements, differences between mean shifts were 0.32 V off, where 0.25 was allowed and predicting no change gives 0.44. That supports a large change's direction, and not its size. The other quantities are unchecked. No measured shift was compared for In. No measured shift was compared for Nd.", "limits": "There is no silicon channel, gate metal or fixed charge, and the layer was put at the interface by hand. The potentials have no explicit long-range electrostatics. PET-MAD's energies favour large dipoles more than r²SCAN's do, so it probably exaggerates differences between layers. The slab's free faces can set its gap. The melt's height is fixed by an assumed volume for each oxide, which the added thickness mostly repeats.", "note": "This is one small glass. Its step scatters from glass to glass by 0.6 to 1.2 V, depending on the layer, so only the mean of many is a prediction. A state's shares are as our DFT code divides it among the atoms, and another division would give other shares.", "caution": "Some of these results are doubtful; see the notes after them.", "zero_of_the_shifts": "The blank only adds HfO₂ to HfO₂, which should shift nothing, yet its vacuum step lies 0.26 ± 0.05 V from that of the stack with no layer, for an unknown cause. So the zero of these shifts is unsure by about that much, and those from the blank were mostly more negative than the measured ones.", "threshold_shift_of_all_cells_V": {"mean": -0.506, "standard_error": 0.07, "cells": 128, "mean_from_the_stack_with_no_layer": -0.242}, "r2SCAN": {"vacuum_step_hafnia_less_silica_eV": -0.717, "slab_gap_eV": 3.161, "highest_filled_state_shares": {"O": 0.93, "Si": 0.0, "Hf": 0.02, "Nd": 0.01, "In": 0.03}, "lowest_empty_state_shares": {"O": 0.55, "Si": 0.04, "Hf": 0.01, "Nd": 0.04, "In": 0.36}, "threshold_shift_V": -1.124, "largest_force_left_eV_per_angstrom": 0.085, "dopants": {"In": {"effective_coordination_number": 3.93, "oxygen_bond_angstrom": 2.071, "share_of_its_oxygens_on_Si": 0.75, "share_of_its_oxygens_on_Hf": 0.25}, "Nd": {"effective_coordination_number": 5.67, "oxygen_bond_angstrom": 2.436, "share_of_its_oxygens_on_Si": 0.4, "share_of_its_oxygens_on_Hf": 0.68}}, "Si_O_Si_bridges": 42, "oxygens_on_one_Si": 12, "O_O_bonds": 0}, "structure_from_the_learned_potentials": {"cell_angstrom": [10.5, 10.5, 30.0], "elements": "O Si O Si O O Si Si O Si O Si O O O O Si O O O O Si Si O O O Si O O O O O Si O O O O Si O O O O Si O O Si Si Si O O O Si O O Si O O O O O O Si Si O O O O O Si Si Si Si O Hf O O Hf O O O Hf Hf O O O Hf O Hf O Hf O O Hf O O O O Hf O O O O O Hf Hf O O Hf Hf O O Hf Hf O Hf O O Hf O O O O O O O O Hf O Hf O Hf O O O O O O Hf O O O Hf Hf Hf Nd O O O O Nd O O O O Nd O Nd O In O O In Nd Nd", "tags": "00111000011111000101011110011001010101110110101111110011011000000000001111222222211212111121222212111111212122222222212111122221112212121111211111111111111111111111", "positions_angstrom": [[10.264, 2.8, 5.695], [2.263, 7.018, 7.24], [0.068, 5.669, 14.368], [7.172, 0.466, 12.546], [3.929, 6.766, 11.098], [3.798, 2.827, 8.484], [10.419, 5.594, 7.735], [8.931, 3.667, 6.204], [3.517, 6.931, 6.236], [9.226, 6.508, 14.686], [6.693, 10.389, 11.088], [4.125, 2.788, 10.067], [10.488, 3.103, 12.592], [5.47, 1.887, 10.146], [2.628, 7.058, 8.82], [5.298, 7.05, 8.06], [6.586, 6.3, 8.652], [4.032, 10.242, 10.615], [7.691, 7.498, 8.718], [8.601, 6.566, 10.911], [1.378, 5.684, 7.056], [2.85, 0.521, 11.477], [8.095, 9.306, 14.767], [9.213, 2.493, 10.216], [1.252, 0.12, 11.225], [4.754, 1.205, 6.543], [3.985, 2.627, 6.88], [8.034, 8.596, 17.444], [2.955, 2.072, 10.95], [5.816, 10.239, 8.514], [1.142, 0.468, 6.325], [9.293, 8.157, 14.925], [9.658, 3.0, 8.765], [5.952, 0.953, 13.494], [2.437, 2.69, 6.332], [8.554, 5.863, 16.003], [10.167, 6.987, 8.512], [7.73, 5.77, 12.068], [6.095, 5.79, 12.379], [6.574, 8.873, 15.215], [7.506, 3.908, 5.418], [1.707, 8.239, 10.844], [5.503, 0.256, 10.053], [3.308, 9.922, 7.635], [3.113, 0.379, 13.067], [5.055, 7.336, 6.473], [0.768, 9.401, 10.223], [9.055, 7.484, 9.633], [6.212, 5.648, 10.033], [8.334, 1.633, 12.484], [9.711, 8.863, 10.234], [5.04, 5.601, 11.155], [1.452, 8.335, 6.731], [1.031, 9.946, 8.732], [2.426, 6.851, 10.417], [4.34, 4.174, 10.862], [5.306, 8.948, 6.249], [1.514, 5.634, 10.917], [8.214, 6.429, 13.44], [5.923, 6.235, 5.608], [10.247, 4.506, 8.917], [1.723, 9.815, 7.31], [6.281, 4.722, 6.179], [6.855, 5.044, 7.668], [4.933, 3.802, 6.251], [8.547, 2.899, 7.587], [9.44, 5.187, 6.514], [0.447, 2.175, 8.18], [0.943, 2.064, 6.61], [4.836, 10.209, 7.208], [3.595, 4.987, 15.036], [9.079, 2.899, 11.785], [2.603, 0.188, 18.632], [2.707, 6.752, 17.174], [0.637, 6.393, 24.519], [0.632, 8.835, 24.581], [9.387, 2.447, 24.158], [2.383, 6.442, 22.56], [4.132, 6.392, 24.517], [2.384, 1.195, 22.576], [2.383, 7.688, 24.149], [2.429, 1.451, 16.82], [3.021, 5.023, 13.526], [9.383, 9.167, 22.767], [4.377, 0.856, 16.026], [5.886, 2.447, 24.158], [4.172, 10.478, 20.821], [5.875, 1.312, 20.435], [7.562, 7.675, 20.774], [2.518, 6.544, 20.435], [5.88, 6.446, 22.56], [2.368, 2.285, 14.86], [0.636, 5.03, 23.042], [2.384, 3.913, 22.761], [7.635, 8.835, 24.582], [0.634, 3.592, 24.577], [7.582, 10.489, 20.968], [9.384, 7.691, 24.151], [7.565, 5.192, 20.9], [3.972, 8.476, 17.112], [4.164, 7.78, 20.683], [0.68, 5.742, 20.849], [4.162, 5.202, 20.895], [9.315, 6.5, 20.427], [4.134, 10.281, 23.058], [1.702, 10.208, 15.851], [9.387, 6.443, 22.564], [7.565, 3.986, 19.112], [7.635, 10.283, 23.061], [5.886, 3.917, 22.763], [7.635, 1.15, 24.535], [2.385, 2.445, 24.159], [0.634, 10.282, 23.059], [9.388, 3.913, 22.759], [7.638, 5.029, 23.04], [0.638, 1.148, 24.535], [4.132, 8.833, 24.579], [9.53, 1.222, 20.426], [4.135, 1.147, 24.534], [5.841, 2.683, 18.772], [5.911, 5.27, 18.789], [8.264, 3.129, 17.43], [7.808, 2.455, 20.38], [5.885, 9.171, 22.771], [7.638, 3.592, 24.573], [5.885, 1.199, 22.576], [5.883, 7.689, 24.149], [4.066, 2.495, 20.657], [4.211, 3.866, 19.211], [8.936, 0.302, 18.706], [4.134, 5.029, 23.042], [2.383, 9.168, 22.768], [9.144, 5.278, 18.821], [9.385, 1.194, 22.578], [2.285, 7.964, 19.008], [7.632, 6.394, 24.513], [0.804, 6.972, 16.895], [2.261, 1.363, 20.293], [0.688, 0.056, 20.942], [5.984, 10.498, 18.857], [4.134, 3.59, 24.575], [7.674, 9.12, 19.362], [4.058, 9.169, 19.134], [5.872, 6.602, 20.461], [10.427, 4.464, 16.92], [2.809, 2.74, 18.368], [9.664, 8.207, 19.505], [5.894, 7.964, 18.893], [0.553, 2.409, 19.99], [0.452, 1.131, 14.376], [4.17, 6.49, 15.543], [2.955, 5.492, 18.726], [4.802, 3.888, 15.127], [2.412, 4.886, 16.184], [4.101, 9.364, 14.966], [8.164, 4.219, 11.927], [7.227, 1.173, 17.058], [7.984, 9.709, 13.19], [1.157, 4.876, 12.767], [8.766, 0.1, 15.522], [0.502, 2.116, 16.519], [4.323, 2.086, 14.215], [10.425, 9.054, 17.429], [6.519, 6.986, 16.758]]}, "structure_after_r2SCAN": {"cell_angstrom": [10.5, 10.5, 30.0], "elements": "O Si O Si O O Si Si O Si O Si O O O O Si O O O O Si Si O O O Si O O O O O Si O O O O Si O O O O Si O O Si Si Si O O O Si O O Si O O O O O O Si Si O O O O O Si Si Si Si O Hf O O Hf O O O Hf Hf O O O Hf O Hf O Hf O O Hf O O O O Hf O O O O O Hf Hf O O Hf Hf O O Hf Hf O Hf O O Hf O O O O O O O O Hf O Hf O Hf O O O O O O Hf O O O Hf Hf Hf Nd O O O O Nd O O O O Nd O Nd O In O O In Nd Nd", "tags": "00111000011111000101011110011001010101110110101111110011011000000000001111222222211212111121222212111111212122222222212111122221112212121111211111111111111111111111", "positions_angstrom": [[10.264, 2.8, 5.695], [2.263, 7.018, 7.24], [0.254, 5.538, 14.229], [7.348, 0.372, 12.404], [3.985, 6.748, 11.037], [3.798, 2.827, 8.484], [10.419, 5.594, 7.735], [8.931, 3.667, 6.204], [3.517, 6.931, 6.236], [9.476, 6.478, 14.565], [6.812, 10.321, 10.964], [4.156, 2.747, 10.068], [10.632, 2.981, 12.548], [5.51, 1.856, 10.144], [2.628, 7.058, 8.82], [5.298, 7.05, 8.06], [6.586, 6.3, 8.652], [4.099, 10.178, 10.577], [7.691, 7.498, 8.718], [8.615, 6.58, 10.907], [1.378, 5.684, 7.056], [2.907, 0.412, 11.451], [8.523, 9.308, 14.508], [9.25, 2.474, 10.212], [1.282, 0.106, 11.19], [4.754, 1.205, 6.543], [3.985, 2.627, 6.88], [8.486, 8.774, 17.116], [3.031, 1.991, 10.985], [5.816, 10.239, 8.514], [1.142, 0.468, 6.325], [9.704, 8.131, 14.645], [9.658, 3.0, 8.765], [6.059, 0.702, 13.352], [2.437, 2.69, 6.332], [8.887, 5.976, 15.97], [10.167, 6.987, 8.512], [7.812, 5.756, 12.078], [6.173, 5.756, 12.359], [6.999, 8.932, 14.978], [7.506, 3.908, 5.418], [1.718, 8.211, 10.843], [5.555, 0.23, 10.04], [3.308, 9.922, 7.635], [3.098, 0.111, 13.014], [5.055, 7.336, 6.473], [0.778, 9.378, 10.219], [9.057, 7.49, 9.628], [6.224, 5.623, 10.018], [8.309, 1.682, 12.433], [9.721, 8.864, 10.22], [5.075, 5.564, 11.165], [1.452, 8.335, 6.731], [1.031, 9.946, 8.732], [2.464, 6.833, 10.41], [4.386, 4.132, 10.849], [5.306, 8.948, 6.249], [1.578, 5.59, 10.879], [8.308, 6.398, 13.457], [5.923, 6.235, 5.608], [10.247, 4.506, 8.917], [1.723, 9.815, 7.31], [6.281, 4.722, 6.179], [6.855, 5.044, 7.668], [4.933, 3.802, 6.251], [8.547, 2.899, 7.587], [9.44, 5.187, 6.514], [0.447, 2.175, 8.18], [0.943, 2.064, 6.61], [4.836, 10.209, 7.208], [3.987, 5.124, 14.75], [9.182, 2.876, 11.786], [3.234, 0.232, 18.401], [3.189, 6.841, 16.908], [1.277, 6.367, 24.218], [1.272, 8.808, 24.279], [10.027, 2.42, 23.856], [3.023, 6.416, 22.259], [4.773, 6.365, 24.216], [3.024, 1.168, 22.275], [3.023, 7.662, 23.848], [2.906, 1.475, 16.639], [3.332, 5.033, 13.269], [10.024, 9.141, 22.466], [4.839, 0.974, 15.881], [6.526, 2.42, 23.857], [4.809, 10.476, 20.552], [6.5, 1.337, 20.137], [8.197, 7.639, 20.506], [3.152, 6.536, 20.136], [6.521, 6.42, 22.258], [2.884, 2.31, 14.585], [1.276, 5.003, 22.741], [3.024, 3.886, 22.46], [8.275, 8.808, 24.281], [1.275, 3.565, 24.275], [8.235, 10.479, 20.67], [10.024, 7.664, 23.849], [8.195, 5.161, 20.579], [4.609, 8.492, 16.88], [4.777, 7.765, 20.419], [1.317, 5.741, 20.547], [4.795, 5.179, 20.586], [9.944, 6.453, 20.118], [4.774, 10.255, 22.757], [2.184, 10.189, 15.736], [10.027, 6.416, 22.262], [8.181, 3.992, 18.758], [8.276, 10.256, 22.759], [6.526, 3.891, 22.462], [8.276, 1.123, 24.234], [3.025, 2.418, 23.857], [1.274, 10.255, 22.758], [10.028, 3.886, 22.458], [8.278, 5.002, 22.738], [1.278, 1.121, 24.234], [4.772, 8.807, 24.277], [10.178, 1.226, 20.148], [4.776, 1.121, 24.232], [6.455, 2.699, 18.46], [6.548, 5.31, 18.45], [8.882, 3.132, 17.092], [8.434, 2.433, 20.014], [6.526, 9.145, 22.47], [8.278, 3.565, 24.272], [6.525, 1.172, 22.275], [6.524, 7.663, 23.848], [4.705, 2.502, 20.352], [4.83, 3.874, 18.888], [9.618, 0.283, 18.415], [4.774, 5.002, 22.74], [3.023, 9.141, 22.466], [9.844, 5.186, 18.561], [10.025, 1.167, 22.276], [2.87, 7.99, 18.747], [8.273, 6.368, 24.212], [1.28, 6.996, 16.643], [2.89, 1.381, 20.054], [1.317, 0.041, 20.648], [6.617, 10.524, 18.591], [4.774, 3.564, 24.273], [8.301, 9.1, 19.12], [4.644, 9.179, 18.895], [6.496, 6.581, 20.176], [10.898, 4.496, 16.588], [3.368, 2.804, 18.104], [10.212, 8.14, 19.109], [6.503, 7.999, 18.675], [1.186, 2.426, 19.763], [1.034, 1.049, 14.162], [4.522, 6.654, 15.18], [3.644, 5.561, 18.394], [5.267, 4.111, 14.867], [2.845, 4.972, 15.918], [4.559, 9.518, 14.766], [8.332, 4.235, 11.944], [7.949, 1.083, 16.914], [8.312, 9.677, 12.931], [1.412, 4.701, 12.691], [9.292, 0.096, 15.184], [1.032, 2.178, 16.223], [4.877, 2.246, 14.16], [10.838, 9.018, 17.026], [6.864, 7.161, 16.548]]}, "notes_on_the_results": {"known_limit": "Where our DFT code holds a lanthanide's 4f shell in the core, it uses pslibrary's PAW files with an added f projector. That projector was set by agreement with VASP, so a repeat in VASP isn't wholly independent. "}, "run_times": ["melt and quench of 2 cells with the learned potential PET-MAD, 64 runs (164 atoms): 2,383 to 6,488 s each on 4 vCPUs (AMD EPYC, Intel Xeon).", "r²SCAN relaxation in our DFT code, 128 runs (164 atoms): 178 to 1,226 s each on 16 vCPUs (AMD EPYC, Intel Xeon).", "HSE06 single point in our DFT code, 4 runs (164 atoms): 500 to 1,017 s each on 16 vCPUs (AMD EPYC, Intel Xeon)."]}